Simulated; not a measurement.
{"formula": "Cs4KCd3F12", "space_group": "Im-3m", "property": "orbital make-up of the electronic states", "method": {"name": "r²SCAN, with Löwdin's projections of the states", "program": "our DFT code", "known_error": "In our tests on 61 crystals, our DFT code and VASP agreed within 0.05 eV on a centre and 1 point on a share nine times in ten, but another choice of orbitals often changes a share by 10 to 60% of itself, and typically moves a centre by 0.1 eV, or by 0.3 for an early metal's d and 0.7 for a metal's p."}, "notes": ["Our DFT code projects the states on free atoms' orbitals, made orthogonal by Löwdin's method, and our own script averages over energy, so counts and shares are approximate.", "A shell's centre is the mean energy of the middle 80% of its filled states, over all its element's atoms, and its marks are the means around their 10% and 90% points. Its count includes its share of the bonds, so a formally empty shell has one too.", "What a shell has below the lowest energy that is counted, as in the 2s bands of N, O and F, is left out, so its count can be short.", "In our tests against measurement (in arXiv:1505.05245 and arXiv:2007.11150), r²SCAN put the d states of Zn and Cd 1.6 to 3.2 eV too high.", "Energies are from the Fermi level, and states are counted down to −12 eV, or −17 for Cs 5p, K 3p and Cd 4d. A shell may have gaps between its marks, so its centre is a mean and needn't be a level. Weight in a distant band can pull a mark far out, and the centre too.", "Densities of states are of both spins, and are converged to about 5%, except beside narrow peaks and in dips. Those at the Fermi level are averaged over about 0.1 eV, so beside a steep edge they take in its tail.", "The empty d shells of Cs and K aren't projected on, though those of Ca, Sr and Ba are. So the other atoms' figures take in part of that weight, and can read up to about a fifth higher than they would beside one of those three.", "The rest of the states lies in shells that aren't named, such as most elements' outer s, or in no orbital, as between the atoms. Most metals' empty p shells aren't projected on, so their neighbours' counts and shares take in part of that weight.", "These states are calculated without spin–orbit coupling, which would split Cs 5p.", "The remaining notes are on the crystal's structure and ground state.", "Without a U, r²SCAN can turn an insulating oxide or halide with moments into a metal.", "r²SCAN can give a metal moments that are too large, or that the real one lacks, and can choose the wrong order."], "caution": "The crystal's structure or ground state is in some doubt; see the notes after the results.", "structure": {"cell": {"a": 9.111}, "sites": [["Cs", "8c", 0.25, 0.25, 0.25], ["K", "2a", 0, 0, 0], ["Cd", "6b", 0, 0.5, 0.5], ["F", "12d", 0.25, 0, 0.5], ["F", "12e", 0.2715, 0, 0]], "relaxed_in": "r²SCAN", "starting_structure": "a calculated one from the Alexandria database"}, "values": {"filled_shells": {"Cs 5p": {"electrons_per_atom": 6.0, "centre_eV": -5.11, "lower_mark_eV": -5.6, "upper_mark_eV": -4.3}, "K 3p": {"electrons_per_atom": 6.0, "centre_eV": -9.76, "lower_mark_eV": -9.8, "upper_mark_eV": -9.5}, "Cd 4d": {"electrons_per_atom": 9.9, "centre_eV": -5.43, "lower_mark_eV": -6.0, "upper_mark_eV": -3.1}, "F 2p": {"electrons_per_atom": 5.8, "centre_eV": -1.59, "lower_mark_eV": -3.7, "upper_mark_eV": -0.9}}, "states_at_the_fermi_level_per_eV_per_atom": 0.31, "mean_states_per_eV_per_atom_in_ranges_from_the_fermi_level": {"−1.5 to 0 eV": 1.48, "−0.3 to 0 eV": 0.36, "0 to 0.3 eV": 0.17, "0 to 1.5 eV": 0.034}, "shares_at_the_fermi_level_percent": {"F 2p": 77, "Cd 4d": 21, "the rest": 2}, "states_at_the_fermi_level_per_eV_per_atom_of_its_element": {"Cd 4d": 0.44, "F 2p": 0.4}}, "ground_state": {"method": "r²SCAN", "program": "our DFT code", "energy_above_hull_meV_per_atom": 0, "magnetic_order": "ferromagnetic", "kind_of_order_is_decided_in_this_method": false}, "notes_on_the_results": {"notes": ["Within 1.5 eV of the Fermi level the density of states, per eV and atom and averaged over about 0.1 eV, is highest (4.39) at −1.25 eV. It stays above half of that from −1.58 to −1.07 eV, which reaches beyond those 1.5 eV. Within 1.5 eV of the Fermi level it is lowest (0.000) at the upper end of that range.", "The remaining notes are on the crystal's structure and ground state.", "The ground state's Fermi level lies about 0.2 eV below a gap of about 5.0 eV, with 1 hole between them for every 20 atoms. A functional without exact exchange, or a high symmetry, can spread out a carrier that the real crystal traps."]}, "run_times": {"this_property": ["Our DFT code, r²SCAN single point with density of states (20 atoms, 6×6×6 k-mesh, 10×10×10 k-mesh for the density of states, spin-polarised): 56 s on 16 vCPUs (Intel Xeon)."]}}